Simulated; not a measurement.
{"material": "VNi₂ on AlN(000-1)", "family": "contacts to nitride semiconductors", "design": {"semiconductor": "AlN", "face": "(000-1)", "contact": "VNi2"}, "name": "VNi₂ on AlN(000-1)", "semiconductor": "AlN", "semiconductor_face": "(000-1)", "contact": "VNi2", "contact_structure": "relaxed from COD 1523674", "contact_space_group": "Immm", "spin": "none, so any magnetic order is left out", "terminating_element": null, "segregated_element": null, "method": "Periodic cells of alternating semiconductor and contact, each with two interfaces and its own orientation of the contact, which takes the strain. The learned potential PET-MAD chose each cell's endings and arrangement. Our DFT code then relaxed all but the semiconductor's middle in r²SCAN (PAW, 480 eV). A barrier joins r²SCAN's Fermi level to the bulk's HSE06 band edges through the electrostatic potential in that middle, with spin–orbit coupling in the valence edge. It is the named face's, and the interface energy is the mean of that face's and the opposite one's. The interface energy is against the bulk semiconductor and the strained contact, whose strain energy is the learned potential's, at the chemical potentials given, which are in the middle of any range that is left free, and against the pure element for any added atoms. That with no reservoir has each cell at the potentials that favour it least, of those that the two crystals allow. A relaxation has settled once its forces are under 0.12 eV/Å and the next step promises under 0.03 eV, or once they are under 0.35 eV/Å and two steps have gained under 0.03 eV.", "check_against_measurements": {"summary": "This method failed its comparison with measurements on such contacts. Against published electron barriers of 13 contacts on GaN and AlN, it was 1.16 eV off (root mean square), though studies of n-type and p-type layers differ by more than that among themselves. Within one study, the difference between two contacts was 1.00 eV off, which is worse than the 0.42 eV of predicting none. AlGaN₂, BN, most compounds and interface energies are unchecked. That comparison came before the search was made to favour stoichiometric faces, and a rerun of most of its cases was still worse than predicting none. The calculated gaps of GaN and AlN are 3.15 and 5.61 eV, against a measured 3.43 (Liu et al., MRS Proceedings) and 6.02 (Physical Review B 82, 075208, 2010). So these values are this method's, and aren't known to be a real contact's.", "properties": {}}, "notes": ["with one cell, the barrier is that of the arrangement found, and another search could give a different one", "on this polar face the barrier is rough, as the potential's slope in the semiconductor's middle is followed in a straight line to the face", "every interface is clean and at 0 K; the search lets the outer 3 to 4 Å of each crystal mix, which for a reactive metal can take up most or all of the contact, as that may be only 11 Å thick", "the search is short and can miss the lowest arrangement, and the barriers have no image lowering or band bending", "the k-mesh is shifted to leave out the zone's centre, so states at a band's very edge aren't sampled; a negative barrier means that the Fermi level lies in the band, and its size is rough", "VASP supplied the band edges' small steps from the k-mesh to the true extrema, and the spin–orbit shift", "in choosing the cells, any more or less N than a stoichiometric face has was priced at whichever end of the semiconductor's range of chemical potentials favours it least", "the search could add or remove outer atoms, so the element that meets the contact needn't be the one that usually ends this face"], "electron_barrier_eV": 2.21, "hole_barrier_eV": 3.39, "hse06_band_gap_eV": 5.61, "interface_energy_J_per_m2": 2.62, "interface_energy_with_no_reservoir_J_per_m2": 2.68, "values_are": "means over the cells", "cells_without_a_result": 0, "barrier_standard_error_eV": 0.27, "barrier_standard_error_is": "from the 0.27 eV by which such a contact's cells usually scatter", "chemical_potentials_against_the_elements_eV": {"Al": -1.63, "N": -1.63, "V": -0.34, "Ni": -0.17}, "cells": [{"contact_face": "(001)", "contact_strains_percent": [-0.1, -5.4], "area_angstrom2": 66.8, "formula": "Al72N72Ni59V31", "electron_barrier_eV": 2.21, "hole_barrier_eV": 3.39, "interface_energy_J_per_m2": 2.62, "rough_electron_barrier_at_the_opposite_face_eV": 2.86, "k_mesh": [4, 4, 1], "largest_force_eV_per_angstrom": 0.066, "relaxation_settled": true, "thickest_mixed_layer_angstrom": 0.0, "contact_atoms": 90, "contact_atoms_over_3.6_angstrom_from_the_semiconductors": 63, "structure_from_the_learned_potential": {"lattice_angstrom": [[6.212, 5.38, 0.0], [-6.212, 5.38, 0.0], [-2.017, 1.377, 37.644]], "species": ["V", "V", "V", "V", "V", "V", "V", "V", "Ni", "Ni", "Ni", "Ni", "Ni", "Ni", "Ni", "Ni", "Ni", "Ni", "Ni", "Al", "Al", "Al", "Al", "Al", "Al", "Al", "Al", "N", "N", "N", "N", "N", "N", "N", "N", "Al", "Al", "Al", "Al", "Al", "Al", "Al", "Al", "N", "N", "N", "N", "N", "N", "N", "N", "Al", "Al", "Al", "Al", "Al", "Al", "Al", "Al", "N", "N", "N", "N", "N", "N", "N", "N", "Al", "Al", "Al", "Al", "Al", "Al", "Al", "Al", "N", "N", "N", "N", "N", "N", "N", "N", "Al", "Al", "Al", "Al", "Al", "Al", "Al", "Al", "N", "N", "N", "N", "N", "N", "N", "N", "Al", "Al", "Al", "Al", "Al", "Al", "Al", "Al", "N", "N", "N", "N", "N", "N", "N", "N", "Al", "Al", "Al", "Al", "Al", "Al", "Al", "Al", "N", "N", "N", "N", "N", "N", "N", "N", "Al", "Al", "Al", "Al", "Al", "Al", "Al", "Al", "N", "N", "N", "N", "N", "N", "N", "N", "Al", "Al", "Al", "Al", "Al", "Al", "Al", "Al", "N", "N", "N", "N", "N", "N", "N", "N", "V", "V", "V", "V", "V", "V", "V", "Ni", "Ni", "Ni", "Ni", "Ni", "Ni", "Ni", "Ni", "Ni", "Ni", "Ni", "Ni", "Ni", "Ni", "Ni", "Ni", "V", "V", "V", "V", "V", "V", "V", "V", "Ni", "Ni", "Ni", "Ni", "Ni", "Ni", "Ni", "Ni", "Ni", "Ni", "Ni", "Ni", "Ni", "Ni", "Ni", "Ni", "V", "V", "V", "V", "V", "V", "V", "V", "Ni", "Ni", "Ni", "Ni", "Ni", "Ni", "Ni", "Ni", "Ni", "Ni", "Ni", "Ni", "Ni", "Ni", "Ni", "Ni"], "cartesian_positions_angstrom": [[-1.865, 3.668, -14.189], [1.839, 8.385, -14.102], [-2.708, 6.97, -14.103], [0.613, 4.42, -14.086], [5.128, 5.804, -14.049], [-4.995, 6.371, -14.01], [-0.465, 7.608, -13.912], [2.888, 5.22, -13.798], [-3.371, 4.777, -12.768], [2.032, 3.088, -12.739], [-0.976, 5.328, -12.729], [-0.365, 2.621, -12.699], [-1.87, 9.07, -12.672], [3.413, 7.495, -12.646], [0.441, 9.642, -12.654], [1.17, 6.487, -12.598], [-2.447, 6.878, -11.885], [4.918, 5.914, -11.812], [-4.891, 6.354, -11.757], [1.598, 8.047, -10.428], [-0.034, 5.4, -10.378], [-1.523, 2.671, -10.358], [3.09, 5.366, -10.341], [-3.136, 5.336, -10.214], [1.571, 2.74, -10.214], [-1.546, 8.192, -10.202], [0.04, 10.682, -10.029], [1.543, 6.265, -9.751], [-1.578, 6.321, -9.722], [-3.087, 3.546, -9.706], [-0.012, 3.621, -9.702], [4.656, 6.256, -9.654], [0.072, 8.894, -9.616], [3.093, 3.64, -9.6], [-4.652, 6.29, -9.579], [1.55, 6.275, -7.797], [-3.102, 3.564, -7.772], [-1.561, 6.286, -7.769], [-0.011, 3.602, -7.775], [4.644, 6.278, -7.734], [3.099, 3.609, -7.708], [0.025, 8.926, -7.704], [-4.653, 6.29, -7.684], [-0.006, 5.394, -7.205], [-3.098, 5.366, -7.189], [-0.005, 10.744, -7.186], [-1.546, 2.69, -7.184], [-1.558, 8.067, -7.172], [3.094, 5.398, -7.163], [1.575, 8.047, -7.167], [1.54, 2.707, -7.163], [-3.099, 5.371, -5.268], [-1.555, 8.065, -5.259], [-1.549, 2.693, -5.271], [0.0, 5.384, -5.28], [1.563, 8.06, -5.262], [-0.003, -0.004, -5.261], [1.547, 2.699, -5.256], [3.1, 5.388, -5.258], [-4.658, 6.274, -4.697], [3.106, 3.589, -4.687], [-3.103, 3.583, -4.684], [-1.553, 6.273, -4.688], [0.003, 8.961, -4.691], [4.66, 6.278, -4.688], [-0.004, 3.594, -4.686], [1.547, 6.273, -4.68], [-4.659, 6.276, -2.781], [3.106, 3.586, -2.781], [-3.106, 3.586, -2.781], [-1.553, 6.276, -2.781], [0.0, 8.966, -2.781], [4.659, 6.276, -2.781], [0.0, 3.586, -2.781], [1.553, 6.276, -2.781], [-3.106, 5.38, -2.193], [-1.553, 8.069, -2.193], [-1.553, 2.69, -2.193], [0.0, 5.38, -2.193], [1.553, 8.069, -2.193], [0.0, 0.0, -2.193], [1.553, 2.69, -2.193], [3.106, 5.38, -2.193], [-3.106, 5.38, -0.294], [-1.553, 8.069, -0.294], [-1.553, 2.69, -0.294], [0.0, 5.38, -0.294], [1.553, 8.069, -0.294], [0.0, 0.0, -0.294], [1.553, 2.69, -0.294], [3.106, 5.38, -0.294], [-4.659, 6.276, 0.294], [3.106, 3.586, 0.294], [-3.106, 3.586, 0.294], [-1.553, 6.276, 0.294], [0.0, 8.966, 0.294], [4.659, 6.276, 0.294], [0.0, 3.586, 0.294], [1.553, 6.276, 0.294], [-4.659, 6.276, 2.193], [3.106, 3.586, 2.193], [-3.106, 3.586, 2.193], [-1.553, 6.276, 2.193], [0.0, 8.966, 2.193], [4.659, 6.276, 2.193], [0.0, 3.586, 2.193], [1.553, 6.276, 2.193], [-3.106, 5.38, 2.781], [-1.553, 8.069, 2.781], [-1.553, 2.69, 2.781], [0.0, 5.38, 2.781], [1.553, 8.069, 2.781], [0.0, 0.0, 2.781], [1.553, 2.69, 2.781], [3.106, 5.38, 2.781], [-3.107, 5.376, 4.671], [-1.55, 8.069, 4.668], [-1.553, 2.693, 4.674], [-0.001, 5.381, 4.67], [1.559, 8.071, 4.669], [0.008, -0.001, 4.67], [1.545, 2.687, 4.667], [3.109, 5.384, 4.671], [-4.655, 6.274, 5.297], [3.098, 3.583, 5.252], [-3.106, 3.587, 5.305], [-1.56, 6.273, 5.279], [0.008, 8.965, 5.281], [4.671, 6.278, 5.282], [-0.004, 3.59, 5.29], [1.551, 6.28, 5.279], [3.086, 3.581, 7.116], [-1.57, 6.28, 7.157], [4.688, 6.273, 7.164], [1.551, 6.286, 7.161], [0.022, 8.955, 7.162], [-0.017, 3.599, 7.175], [-4.654, 6.273, 7.185], [-3.106, 3.583, 7.199], [3.12, 5.369, 7.705], [-1.568, 8.088, 7.714], [-0.018, 5.404, 7.779], [1.535, 2.696, 7.782], [-1.552, 2.68, 7.814], [-6.186, 5.356, 7.81], [1.564, 8.058, 7.829], [-3.105, 5.382, 7.84], [3.142, 5.342, 9.543], [-1.588, 8.135, 9.557], [-0.021, 5.481, 9.652], [1.503, 2.752, 9.658], [0.052, 10.652, 9.691], [-1.549, 2.668, 9.702], [-3.087, 5.395, 9.733], [1.583, 7.997, 9.743], [4.703, 6.208, 10.211], [-0.046, 3.674, 10.254], [1.625, 6.17, 10.249], [3.063, 3.588, 10.276], [-0.013, 8.846, 10.296], [-1.583, 6.419, 10.311], [-3.092, 3.583, 10.339], [-4.661, 6.335, 10.339], [-2.876, 7.321, 11.912], [2.186, 5.054, 11.992], [-0.529, 7.818, 12.076], [4.55, 5.786, 12.086], [-0.223, 4.151, 12.137], [0.91, 1.092, 12.208], [-2.808, 3.595, 12.274], [-1.585, 5.708, 13.282], [3.937, 3.767, 13.281], [0.029, 9.881, 13.284], [1.524, 3.061, 13.314], [0.702, 6.314, 13.32], [3.001, 7.006, 13.335], [-0.876, 2.329, 13.35], [-3.878, 5.192, 13.386], [1.537, 8.46, 14.514], [-0.779, 7.779, 14.57], [-3.108, 7.145, 14.587], [2.316, 5.02, 14.613], [4.637, 5.738, 14.664], [-0.029, 4.36, 14.667], [-2.353, 3.726, 14.675], [0.745, 1.092, 14.698], [0.771, 6.428, 15.88], [-0.003, 9.775, 15.891], [3.879, 3.722, 15.924], [3.071, 7.082, 15.916], [-3.904, 5.085, 15.929], [-0.815, 2.387, 15.975], [-1.57, 5.766, 15.89], [1.54, 3.062, 15.95], [-0.023, 4.421, 17.203], [-0.789, 7.763, 17.19], [-3.12, 7.096, 17.193], [2.311, 5.075, 17.198], [1.535, 8.437, 17.182], [4.644, 5.736, 17.206], [-2.352, 3.742, 17.208], [0.758, 1.04, 17.218], [0.762, 6.422, 18.472], [-0.019, 9.776, 18.463], [3.862, 3.733, 18.481], [3.092, 7.091, 18.46], [-3.902, 5.075, 18.464], [-0.794, 2.392, 18.476], [-1.572, 5.755, 18.464], [1.534, 3.068, 18.471], [1.528, 8.427, 19.737], [0.754, 1.043, 19.745], [4.634, 5.748, 19.767], [-2.34, 3.726, 19.741], [-3.123, 7.1, 19.743], [-0.008, 4.413, 19.764], [-0.8, 7.765, 19.768], [2.313, 5.083, 19.792], [0.762, 6.43, 21.086], [-0.033, 9.779, 21.022], [3.85, 3.732, 21.096], [3.083, 7.111, 21.034], [-3.9, 5.064, 20.987], [-0.788, 2.39, 21.043], [-1.562, 5.744, 21.022], [1.54, 3.056, 21.033], [1.524, 8.468, 22.3], [0.738, 0.991, 22.278], [4.603, 5.741, 22.324], [-2.317, 3.763, 22.29], [-3.12, 7.048, 22.284], [0.011, 4.426, 22.323], [-0.795, 7.766, 22.325], [2.298, 5.102, 22.395]]}, "structure_relaxed_in_r2scan": {"lattice_angstrom": [[6.212, 5.38, 0.0], [-6.212, 5.38, 0.0], [-2.025, 1.378, 37.699]], "species": ["V", "V", "V", "V", "V", "V", "V", "V", "Ni", "Ni", "Ni", "Ni", "Ni", "Ni", "Ni", "Ni", "Ni", "Ni", "Ni", "Al", "Al", "Al", "Al", "Al", "Al", "Al", "Al", "N", "N", "N", "N", "N", "N", "N", "N", "Al", "Al", "Al", "Al", "Al", "Al", "Al", "Al", "N", "N", "N", "N", "N", "N", "N", "N", "Al", "Al", "Al", "Al", "Al", "Al", "Al", "Al", "N", "N", "N", "N", "N", "N", "N", "N", "Al", "Al", "Al", "Al", "Al", "Al", "Al", "Al", "N", "N", "N", "N", "N", "N", "N", "N", "Al", "Al", "Al", "Al", "Al", "Al", "Al", "Al", "N", "N", "N", "N", "N", "N", "N", "N", "Al", "Al", "Al", "Al", "Al", "Al", "Al", "Al", "N", "N", "N", "N", "N", "N", "N", "N", "Al", "Al", "Al", "Al", "Al", "Al", "Al", "Al", "N", "N", "N", "N", "N", "N", "N", "N", "Al", "Al", "Al", "Al", "Al", "Al", "Al", "Al", "N", "N", "N", "N", "N", "N", "N", "N", "Al", "Al", "Al", "Al", "Al", "Al", "Al", "Al", "N", "N", "N", "N", "N", "N", "N", "N", "V", "V", "V", "V", "V", "V", "V", "Ni", "Ni", "Ni", "Ni", "Ni", "Ni", "Ni", "Ni", "Ni", "Ni", "Ni", "Ni", "Ni", "Ni", "Ni", "Ni", "V", "V", "V", "V", "V", "V", "V", "V", "Ni", "Ni", "Ni", "Ni", "Ni", "Ni", "Ni", "Ni", "Ni", "Ni", "Ni", "Ni", "Ni", "Ni", "Ni", "Ni", "V", "V", "V", "V", "V", "V", "V", "V", "Ni", "Ni", "Ni", "Ni", "Ni", "Ni", "Ni", "Ni", "Ni", "Ni", "Ni", "Ni", "Ni", "Ni", "Ni", "Ni"], "cartesian_positions_angstrom": [[-1.856, 3.686, -14.212], [1.868, 8.396, -14.157], [-2.69, 6.996, -14.127], [0.596, 4.44, -14.131], [5.127, 5.821, -14.045], [-4.98, 6.381, -14.052], [-0.445, 7.638, -13.937], [2.867, 5.196, -13.873], [-3.362, 4.8, -12.798], [2.008, 3.116, -12.778], [-0.978, 5.4, -12.769], [-0.368, 2.628, -12.739], [-1.87, 9.083, -12.702], [3.432, 7.445, -12.692], [0.458, 9.629, -12.691], [1.185, 6.51, -12.64], [-2.518, 6.914, -11.925], [4.951, 5.904, -11.835], [-4.917, 6.364, -11.82], [1.592, 8.043, -10.436], [-0.042, 5.406, -10.411], [-1.522, 2.663, -10.387], [3.099, 5.37, -10.356], [-3.128, 5.333, -10.239], [1.574, 2.747, -10.254], [-1.54, 8.19, -10.244], [0.05, 10.676, -10.046], [1.546, 6.26, -9.744], [-1.582, 6.323, -9.704], [-3.087, 3.544, -9.702], [-0.012, 3.623, -9.703], [4.667, 6.252, -9.648], [0.069, 8.891, -9.604], [3.098, 3.642, -9.604], [-4.648, 6.291, -9.589], [1.55, 6.272, -7.818], [-3.101, 3.563, -7.791], [-1.562, 6.287, -7.788], [-0.01, 3.602, -7.8], [4.647, 6.276, -7.754], [3.1, 3.609, -7.731], [0.023, 8.925, -7.718], [-4.652, 6.291, -7.71], [-0.006, 5.393, -7.195], [-3.1, 5.366, -7.18], [-0.002, 10.746, -7.174], [-1.545, 2.689, -7.179], [-1.56, 8.068, -7.16], [3.095, 5.398, -7.158], [1.576, 8.047, -7.162], [1.541, 2.708, -7.16], [-3.1, 5.372, -5.276], [-1.556, 8.065, -5.265], [-1.55, 2.693, -5.279], [-0.001, 5.384, -5.288], [1.563, 8.059, -5.269], [-0.003, -0.004, -5.269], [1.546, 2.699, -5.266], [3.1, 5.388, -5.267], [-4.657, 6.276, -4.687], [3.105, 3.59, -4.678], [-3.103, 3.584, -4.677], [-1.554, 6.274, -4.679], [0.004, 8.961, -4.682], [4.661, 6.278, -4.68], [-0.003, 3.593, -4.679], [1.548, 6.273, -4.672], [-4.659, 6.276, -2.781], [3.106, 3.586, -2.781], [-3.106, 3.586, -2.781], [-1.553, 6.276, -2.781], [0.0, 8.966, -2.781], [4.659, 6.276, -2.781], [0.0, 3.586, -2.781], [1.553, 6.276, -2.781], [-3.106, 5.38, -2.193], [-1.553, 8.069, -2.193], [-1.553, 2.69, -2.193], [0.0, 5.38, -2.193], [1.553, 8.069, -2.193], [0.0, 0.0, -2.193], [1.553, 2.69, -2.193], [3.106, 5.38, -2.193], [-3.106, 5.38, -0.294], [-1.553, 8.069, -0.294], [-1.553, 2.69, -0.294], [0.0, 5.38, -0.294], [1.553, 8.069, -0.294], [0.0, 0.0, -0.294], [1.553, 2.69, -0.294], [3.106, 5.38, -0.294], [-4.659, 6.276, 0.294], [3.106, 3.586, 0.294], [-3.106, 3.586, 0.294], [-1.553, 6.276, 0.294], [0.0, 8.966, 0.294], [4.659, 6.276, 0.294], [0.0, 3.586, 0.294], [1.553, 6.276, 0.294], [-4.659, 6.276, 2.193], [3.106, 3.586, 2.193], [-3.106, 3.586, 2.193], [-1.553, 6.276, 2.193], [0.0, 8.966, 2.193], [4.659, 6.276, 2.193], [0.0, 3.586, 2.193], [1.553, 6.276, 2.193], [-3.106, 5.38, 2.781], [-1.553, 8.069, 2.781], [-1.553, 2.69, 2.781], [0.0, 5.38, 2.781], [1.553, 8.069, 2.781], [0.0, 0.0, 2.781], [1.553, 2.69, 2.781], [3.106, 5.38, 2.781], [-3.108, 5.374, 4.68], [-1.551, 8.066, 4.679], [-1.553, 2.69, 4.682], [-0.001, 5.379, 4.679], [1.559, 8.068, 4.677], [0.007, -0.003, 4.678], [1.544, 2.684, 4.675], [3.109, 5.382, 4.68], [-4.656, 6.273, 5.286], [3.097, 3.581, 5.241], [-3.104, 3.583, 5.292], [-1.559, 6.27, 5.268], [0.01, 8.963, 5.269], [4.672, 6.276, 5.274], [-0.003, 3.587, 5.279], [1.552, 6.278, 5.269], [3.087, 3.575, 7.119], [-1.57, 6.271, 7.165], [4.692, 6.27, 7.173], [1.553, 6.28, 7.167], [0.026, 8.953, 7.167], [-0.016, 3.597, 7.18], [-4.654, 6.271, 7.191], [-3.105, 3.576, 7.203], [3.123, 5.363, 7.684], [-1.565, 8.083, 7.684], [-0.013, 5.4, 7.756], [1.536, 2.696, 7.766], [-1.548, 2.678, 7.796], [-6.185, 5.352, 7.793], [1.566, 8.052, 7.804], [-3.11, 5.372, 7.808], [3.151, 5.332, 9.535], [-1.574, 8.114, 9.544], [-0.029, 5.487, 9.656], [1.495, 2.754, 9.668], [0.06, 10.647, 9.706], [-1.546, 2.669, 9.711], [-3.096, 5.386, 9.732], [1.581, 7.982, 9.745], [4.704, 6.207, 10.177], [-0.052, 3.688, 10.245], [1.634, 6.157, 10.213], [3.076, 3.574, 10.238], [-0.008, 8.836, 10.258], [-1.597, 6.397, 10.238], [-3.101, 3.573, 10.315], [-4.665, 6.335, 10.306], [-2.878, 7.398, 11.854], [2.186, 5.084, 11.965], [-0.524, 7.943, 12.107], [4.556, 5.828, 12.054], [-0.273, 4.12, 12.138], [0.971, 1.102, 12.203], [-2.833, 3.566, 12.253], [-1.581, 5.784, 13.273], [3.922, 3.81, 13.305], [0.03, 9.915, 13.319], [1.512, 3.1, 13.307], [0.686, 6.317, 13.328], [2.982, 6.978, 13.343], [-0.864, 2.311, 13.356], [-3.868, 5.191, 13.404], [1.529, 8.458, 14.518], [-0.783, 7.808, 14.585], [-3.115, 7.17, 14.571], [2.297, 5.046, 14.638], [4.62, 5.757, 14.674], [-0.04, 4.378, 14.648], [-2.351, 3.73, 14.645], [0.749, 1.098, 14.693], [0.754, 6.44, 15.897], [-0.011, 9.797, 15.904], [3.866, 3.744, 15.938], [3.07, 7.111, 15.925], [-3.907, 5.09, 15.925], [-0.81, 2.396, 15.98], [-1.584, 5.777, 15.872], [1.527, 3.074, 15.954], [-0.028, 4.439, 17.214], [-0.799, 7.774, 17.199], [-3.128, 7.105, 17.195], [2.303, 5.095, 17.214], [1.526, 8.449, 17.199], [4.634, 5.754, 17.228], [-2.356, 3.756, 17.211], [0.754, 1.05, 17.229], [0.755, 6.442, 18.488], [-0.028, 9.786, 18.473], [3.854, 3.742, 18.491], [3.084, 7.11, 18.475], [-3.908, 5.084, 18.474], [-0.799, 2.407, 18.481], [-1.579, 5.768, 18.467], [1.528, 3.08, 18.474], [1.52, 8.449, 19.757], [0.753, 1.055, 19.758], [4.63, 5.764, 19.782], [-2.351, 3.74, 19.761], [-3.129, 7.108, 19.754], [-0.016, 4.426, 19.773], [-0.807, 7.775, 19.78], [2.308, 5.098, 19.802], [0.758, 6.443, 21.102], [-0.037, 9.796, 21.043], [3.844, 3.749, 21.113], [3.077, 7.122, 21.052], [-3.904, 5.081, 21.022], [-0.794, 2.4, 21.057], [-1.565, 5.758, 21.039], [1.532, 3.071, 21.045], [1.525, 8.471, 22.33], [0.73, 1.01, 22.299], [4.596, 5.759, 22.348], [-2.319, 3.769, 22.31], [-3.124, 7.079, 22.301], [0.004, 4.436, 22.334], [-0.799, 7.782, 22.339], [2.294, 5.114, 22.404]]}}], "notes_on_the_results": {"notes": ["the search could add or remove atoms at the chemical potentials given, as if from a reservoir, and the interface energy includes what that gained; had the two crystals been their only source, with pure elements left over, the same cells would give 2.68 J/m², or less if those elements reacted in turn"]}, "run_times": ["structure search with the learned potential PET-MAD, 6 runs (111 to 255 atoms): 424 to 1,945 s each on 16 vCPUs (AMD EPYC, Intel Xeon).", "r²SCAN relaxation in our DFT code (234 atoms): 694 s on 16 vCPUs (Intel Xeon).", "r²SCAN single point in our DFT code (234 atoms): 6,638 s on 16 vCPUs (Intel Xeon)."]}